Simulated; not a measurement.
{"formula": "CrFe6Ge", "space_group": "P4/mmm", "property": "magnetocrystalline anisotropy and orbital moments", "method": {"name": "r²SCAN with spin–orbit coupling, in the projected form, by second variation, summed by tetrahedra, without the spins' canting", "program": "dft", "known_error": "On 20 ferromagnetic metals in our tests, given their measured structures and orders, it had the measured easy direction for 16 and the anisotropy constant within a factor of two for 10, but another order can reverse its sign. r²SCAN has no unique form for spins that can tilt. On 60 random magnets with small cells, in the DFT code but with smearing, older PAW data and coarser k-meshes, the spin–orbit part in its multicollinear form, which we trust less, differed from the projected form's by a median of 21%, and had the other sign for 6."}, "notes": ["The anisotropy is for 0 K, and includes the dipolar energy. We haven't tested the orbital moments against measurements.", "The remaining notes are on the crystal's structure and ground state.", "r²SCAN puts the magnetic metals Cr, Fe and Co too low in energy beside many of their compounds, so one that has been made can seem unstable, most of all where that element is among its competing phases.", "r²SCAN can give a metal moments that are too large, or that the real one lacks, and can choose the wrong order."], "values": {"anisotropy_constant_MJ_per_m3": -0.37, "anisotropy_energy_meV_per_magnetic_atom": -0.031, "easy_plane_at_right_angles_to": "c", "direction_is_clear_of_the_k_point_error": true, "field_that_turns_it_out_of_the_plane_T": 0.63, "spin_magnetisation_T": 1.48, "orbital_moments_μB": {"spins along c": {"Cr": -0.014, "Fe1": 0.045, "Fe2": 0.042, "Fe3": 0.063}, "spins along a": {"Cr": -0.012, "Fe1": 0.046, "Fe2": 0.041, "Fe3": 0.069}}}, "structure": {"cell": {"a": 4.116, "c": 5.65}, "sites": [["Cr", "1a", 0, 0, 0], ["Fe", "1b", 0, 0, 0.5], ["Fe", "1c", 0.5, 0.5, 0], ["Fe", "4i", 0, 0.5, 0.2493], ["Ge", "1d", 0.5, 0.5, 0.5]], "relaxed_in": "r²SCAN", "starting_structure": "a calculated one from the Open Quantum Materials Database"}, "ground_state": {"method": "r²SCAN", "program": "dft", "energy_above_hull_meV_per_atom": 116, "magnetic_order": "ferrimagnetic"}, "notes_on_the_results": {"notes": ["In the calculated order, spins are opposed in all of the Cr–Fe3 pairs at 2.49 Å and in none of the Fe2–Fe3 pairs at 2.49 Å. An element's sites are numbered as they come in the structure. The real crystal's pattern can be another.", "Spin–orbit coupling is added to the collinear state by second variation. In r²SCAN the spin moments within atomic spheres are Cr −2.49, Fe1 2.73, Fe2 2.58, Fe3 2.54, Ge −0.07 μB. The magnetic atoms are taken to be those of Cr, Fe1, Fe2 and Fe3.", "The spins lie in the plane at right angles to c. Along c they cost 0.0314 meV per magnetic atom more, so K = −0.368 MJ/m³, to within about 0.055 from the k-points and how they are summed.", "In meV per magnetic atom, the energy along a less that along c is made of −0.0208 from spin–orbit coupling in second variation with smearing, −0.0094 from removing the smearing and −0.0013 from the dipolar fields between the atoms (without a sample's shape). Half the change in each element's spin–orbit energy is Cr +0.0037, Fe −0.0287, Ge +0.0046. That splits what two elements cause together equally between them, and would add up to the first part if second order were exact.", "Orbital moments are means over a site's atoms, projected on orthogonalised (Löwdin) atomic orbitals, in second variation, and positive where parallel to the atom's spin.", "As a magnet it has no easy axis, and so no magnetic hardness.", "The dipolar part is summed over the spin density of the run without spin–orbit coupling. It leaves out each atom's field on itself, taking an atom to be all the points that lie nearest to it. With touching spheres as the atoms, it would be −0.0011 meV per magnetic atom, in place of −0.0013.", "In its projected form, r²SCAN sees the spin density only along the direction that is being tested, so a tilt of the spins away from that direction has no exchange field. Symmetry lets the spins cant when they lie along some of these directions. The projected form leaves out the energy of that canting, which can exceed the whole anisotropy, and reverse its sign.", "The finest k-mesh has 4,536 points. The directions' energies are summed on it by tetrahedra, which have no smearing but converge more slowly with the k-mesh. The density, the spin and orbital moments and the elements' shares have a Gaussian smearing of 0.1 eV. The PAW data and the cutoff, of 561 eV, are the defaults of the DFT code."]}, "run_times": {"this_property": ["r²SCAN single point (8 atoms, 567 k-points, spin-polarised): 37 s on 4 vCPUs (Intel Xeon).", "NumPy and SciPy, dipolar sum over the spin density: 6 s on 4 vCPUs (Intel Xeon).", "r²SCAN single point with force-theorem magnetic anisotropy, continued from the converged state (8 atoms, 567 k-points, 4,536-point k-mesh for the non-self-consistent bands, spin-polarised): 6.8 min on 4 vCPUs (Intel Xeon).", "Together these used 30 vCPU-minutes."]}}